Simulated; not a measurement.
{"formula": "AgSbSBr2", "space_group": "Cmcm", "property": "relaxed structure and formation energy", "method": {"name": "r²SCAN+rVV10", "program": "dft", "known_error": "On layered crystals in our tests, it missed measured formation enthalpies by 0.08 eV per atom and volumes by 1.9% on average. Its competing phases and elements may have used any of our builds. Put on one zero, their energies agreed within 0.13 meV per atom in nine of ten, but about one magnetic run in fifty ended in another state."}, "notes": ["A learned potential took the relaxation's first steps, and DFT finished it. No distortion of lower symmetry was looked for, except any that an order of spins or orbitals brings, so the crystal may be unstable against one.", "The values with spin–orbit coupling rest on a further run, with no atom moved. All the others leave it out.", "The hull is built from a list of measured and predicted phases of these elements, in the same method. Most of those were relaxed by a learned potential and then loosely by DFT, which in a few left the potential's cell as it was.", "In our tests the cohesive energies of 22 transition metals missed by 0.4 eV per atom on average, and a compound carries its elements' errors in proportion.", "Our list of phases has no other structure of this formula, so none was compared.", "r²SCAN+rVV10 puts Cu's and Ag's filled d levels too high, so such a compound's gap is typically 1 to 2 eV too narrow, and can close."], "caution": "Some of these results are doubtful; see the notes after them.", "values": {"formation_energy_eV_per_atom": -0.457, "energy_above_hull_meV_per_atom": 28, "cohesive_energy_eV_per_atom": 2.86, "band_gap_eV": 0.53, "gap_is_direct": true, "least_direct_gap_eV": 0.53, "density_g_per_cm3": 5.49, "volume_Å3_per_atom": 25.52, "magnetic_order": "none", "formation_energy_with_spin_orbit_eV_per_atom": -0.449, "band_gap_with_spin_orbit_eV": 0.48, "least_direct_gap_with_spin_orbit_eV": 0.48, "dimensions_of_bonding": 2, "is_polar": false, "nearest_neighbours_Å": {"Ag–S": 2.52, "Sb–S": 2.57, "Sb–Br": 2.86}, "neighbours": {"Ag": "2 S at 2.52 Å (180° apart) and 4 Br at 2.96 Å [AgS₂Br₄ octahedron, angles 81 to 99°]", "Sb": "2 S at 2.57 Å (99° apart) and 6 Br (2 at 2.86 and 4 at 3.46 Å)", "S": "2 Ag at 2.52 Å and 2 Sb at 2.57 Å", "Br": "3 Sb (1 at 2.86 and 2 at 3.46 Å) and 2 Ag at 2.96 Å"}, "shortest_distances_of_other_pairs_Å": {"Ag–Ag": 3.92, "Sb–Sb": 3.92}, "lowest_mixture_of_other_formulas": [{"formula": "SbSBr", "space_group": "Pnma", "share_of_atoms": 0.6, "formation_energy_eV_per_atom": -0.518, "structure_is_from": "the Materials Project"}, {"formula": "AgBr", "space_group": "Fm-3m", "share_of_atoms": 0.4, "formation_energy_eV_per_atom": -0.436, "structure_is_from": "the Materials Project"}], "energy_above_that_mixture_meV_per_atom": 28}, "structure": {"cell": {"a": 3.921, "b": 14.362, "c": 9.064}, "sites": [["Ag", "4a", 0, 0, 0], ["Sb", "4c", 0, 0.3072, 0.25], ["S", "4c", 0, 0.9232, 0.25], ["Br", "8f", 0, 0.35, 0.5586]], "relaxed_in": "r²SCAN+rVV10", "before_relaxation": {"source": "a calculated one, made by putting other elements into a structure from the Materials Project or the Crystallography Open Database and relaxing it with the learned potential PET-OMat", "space_group": "Cmcm", "cell": {"a": 4.065, "b": 14.5, "c": 9.068}, "sites": [["Ag", "4a", 0, 0, 0], ["Sb", "4c", 0, 0.3076, 0.25], ["S", "4c", 0, 0.9217, 0.25], ["Br", "8f", 0, 0.3497, 0.5581]]}}, "notes_on_the_results": {"notes": ["With a gap as narrow as this crystal's, r²SCAN+rVV10 can put the wrong valley lowest, as it does in Ge.", "Through its 2 S and 4 Br, Ag shares edges with 2 Ag and 6 Sb, and corners with 2 Ag (Ag–S–Ag 128°) and 4 Sb. Through its 2 S and 6 Br, Sb shares faces with 2 Sb, edges with 6 Ag and 4 Sb, and corners with 4 Ag.", "The strongest bonds, judged by their lengths, form layers, and the shortest contact between those is Sb–Br at 3.46 Å.", "The formation energy is relative to fcc Ag, rhombohedral Sb, orthorhombic S₈ and solid Br₂.", "No lower state came from starting with parallel or opposed spins.", "The band gap is direct, at the zone-boundary point k = (0, 1, 0). Here k is in the reciprocal axes of the conventional cell."]}, "run_times": {"relaxation_and_ground_state": ["The learned potential PET-MAD, first guess at the structure, which DFT may not use (10 atoms): 10 s on 4 vCPUs (Intel Xeon).", "r²SCAN+rVV10 single point, 5 runs (10 atoms): from 5 s (60 k-points) to 19 s (40 k-points, spin-polarised) on 4 vCPUs, summing to 56 s.", "r²SCAN+rVV10 relaxation (10 atoms, 80 k-points, 8 steps): 25 s on 4 vCPUs (Intel Xeon 6975P-C).", "r²SCAN+rVV10 relaxation (10 atoms, 160 k-points, 2 steps): 7 s on 16 vCPUs (AMD EPYC).", "r²SCAN+rVV10 single point with band energies (10 atoms, 120 k-points, bands at 118 k-points): 17 s on 16 vCPUs (AMD EPYC).", "r²SCAN+rVV10 single point with band energies, 2 runs (10 atoms, 120 k-points): 9 s (bands at 11 k-points) and 12 s (bands at 20 k-points) on 4 vCPUs (Intel Xeon).", "r²SCAN+rVV10+SOC single point with band energies (10 atoms, 60 k-points, bands at 12 k-points): 58 s on 4 vCPUs (AMD EPYC 7R32).", "Together these used 18 vCPU-minutes."]}}